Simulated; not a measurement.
{"formula": "Ag3In2SbSe6", "space_group": "P-3m1", "property": "electric field gradients and quadrupole couplings", "method": {"name": "r²SCAN", "program": "dft", "known_error": "In our tests on 74 crystals, 83 quadrupole couplings of various elements lay typically 10% from the measured ones, and within 25% four times in five, though small ones can be far off."}, "notes": ["The gradients are for atoms at rest. Vzz is the tensor's principal value of largest size. A coupling is the size of eQVzz/h, for the isotope's tabulated quadrupole moment Q (Stone, IAEA, INDC(NDS)-0833, 2021). A site's number counts its element's sites in the structure's order.", "Spin–orbit coupling is left out, which can move the gradients at and beside In and Sb. In our tests it moved some heavy elements' by next to nothing, and Bi's in Bi₂Se₃ by over half."], "structure": {"cell": {"a": 3.997, "c": 19.867}, "sites": [["Ag", "1a", 0, 0, 0], ["Ag", "2d", "1/3", "2/3", 0.3287], ["In", "2d", "1/3", "2/3", 0.8349], ["Sb", "1b", 0, 0, 0.5], ["Se", "2c", 0, 0, 0.2462], ["Se", "2d", "1/3", "2/3", 0.0863], ["Se", "2d", "1/3", "2/3", 0.5862]], "relaxed_in": "r²SCAN", "starting_structure": "a calculated one from the Alexandria database"}, "values": {"sites": {"Ag1": {"Vzz_1e21_V_per_m2": 0.4, "asymmetry": 0.0}, "Ag2": {"Vzz_1e21_V_per_m2": 0.36, "asymmetry": 0.0}, "In": {"Vzz_1e21_V_per_m2": 0.17, "asymmetry": 0.0, "isotope": "115In", "quadrupole_coupling_size_MHz": 3.12, "highest_NQR_line_MHz": 0.52}, "Sb": {"Vzz_1e21_V_per_m2": 3.3, "asymmetry": 0.0, "Vzz_axis": "along c", "isotope": "121Sb", "quadrupole_coupling_size_MHz": 43.3, "highest_NQR_line_MHz": 13.0}, "Se1": {"Vzz_1e21_V_per_m2": -1.93, "asymmetry": 0.0}, "Se2": {"Vzz_1e21_V_per_m2": -2.46, "asymmetry": 0.0}, "Se3": {"Vzz_1e21_V_per_m2": 3.76, "asymmetry": 0.0}}}, "ground_state": {"method": "r²SCAN", "program": "dft", "energy_above_hull_meV_per_atom": 49, "magnetic_order": "none"}, "notes_on_the_results": {"notes": ["By Löwdin's projections, Sb's p orbital along the axis of Vzz holds 0.80 electrons, and the two across it 0.84 each on average. These counts move charge from anions to cations, so they compare only between sites with like neighbours, and to about 0.03 electron. In our tests an imbalance of under 0.2 electron followed the gradient poorly.", "At Ag1, Ag2, In, Se1, Se2 and Se3, a coarser mesh of k-points may change the gradient by up to a quarter, or by 0.04 × 10²¹ V/m² where it is small."]}, "run_times": {"this_property": ["r²SCAN single point with electric field gradients, 2 runs (12 atoms): 16 s (441 k-points) and 26 s (882 k-points) on 16 vCPUs (Intel Xeon).", "r²SCAN single point (12 atoms, 441 k-points): 24 s on 16 vCPUs (Intel Xeon).", "Together these used 18 vCPU-minutes."]}}